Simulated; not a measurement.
{"formula": "ScPdGa2", "space_group": "Cmcm", "property": "plasma frequency and Fermi velocity", "method": {"name": "r²SCAN", "program": "The DFT code and BoltzTraP2 26.3.1", "known_error": "In our tests on 28 metals, its plasma frequencies missed the measured ones by 13% in the median and were mostly too high, most of all in the magnets Fe and FeSn, at 1.7 and 2.6 times the measured."}, "notes": ["BoltzTraP2 interpolated the bands from 1777 irreducible k-points. The sums over the Fermi surface are at 300 K, without spin–orbit coupling. The plasma frequency is Drude's, unscreened. All electrons are taken to have one mean free path λ, which isn't calculated. Correlations that make electrons heavier are left out."], "structure": {"cell": {"a": 4.252, "b": 9.793, "c": 6.449}, "sites": [["Sc", "4c", 0, 0.0842, 0.25], ["Pd", "4c", 0, 0.7982, 0.25], ["Ga", "8f", 0, 0.3725, 0.0496]], "relaxed_in": "r²SCAN", "starting_structure": "a calculated one from the Alexandria database"}, "values": {"plasma_frequency_eV": 4.38, "rms_fermi_velocity_1e5_m_per_s": 5.59, "resistivity_times_mean_free_path_1e-16_ohm_m2": 15.0, "lowest_plasma_frequency_eV": 4.18, "highest_plasma_frequency_eV": 4.76, "resistivity_times_mean_free_path_along_best_axis_1e-16_ohm_m2": 12.4, "resistivity_times_mean_free_path_along_worst_axis_1e-16_ohm_m2": 17.5}, "ground_state": {"method": "r²SCAN", "program": "dft", "energy_above_hull_meV_per_atom": 0, "magnetic_order": "none"}, "notes_on_the_results": {"notes": ["The plasma frequency is 4.76 eV along a, 4.18 along c and 4.18 along b, with a root mean square of 4.38. On their own k-mesh, these sums have 0.39 states per eV and atom at the Fermi level.", "The resistivity times λ is 12.4 × 10⁻¹⁶ Ω m² along a, 16.2 along c and 17.5 along b, with a harmonic mean of 15.0."]}, "run_times": {"this_property": ["r²SCAN single point with band energies (8 atoms, 320 k-points, bands at 108 k-points): 18 s on 4 vCPUs (AMD EPYC).", "r²SCAN single point with band energies, 6 runs (8 atoms, 320 k-points): from 10 s (bands at 261 k-points) to 32 s (bands at 1,777 k-points) on 16 vCPUs (AMD EPYC), summing to 1.7 min.", "BoltzTraP2, band interpolation and Boltzmann transport, 4 runs (8 atoms, 6 bands): from 5 s (108 irreducible k-points) to 18 s (1,777 irreducible k-points) on 4 vCPUs (AMD EPYC), summing to 38 s.", "Together these used 31 vCPU-minutes."]}}